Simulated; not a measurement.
{"formula": "AgSnSe2", "space_group": "P4/mmm", "property": "plasma frequency and Fermi velocity", "method": {"name": "r²SCAN", "program": "The DFT code and BoltzTraP2 26.3.1", "known_error": "In our tests on 28 metals, its plasma frequencies missed the measured ones by 13% in the median and were mostly too high, most of all in the magnets Fe and FeSn, at 1.7 and 2.6 times the measured."}, "notes": ["BoltzTraP2 interpolated the bands from 205 irreducible k-points. The sums over the Fermi surface are at 300 K, without spin–orbit coupling. The plasma frequency is Drude's, unscreened. All electrons are taken to have one mean free path λ, which isn't calculated. Correlations that make electrons heavier are left out."], "values": {"plasma_frequency_eV": 5.05, "rms_fermi_velocity_1e5_m_per_s": 6.79, "resistivity_times_mean_free_path_1e-16_ohm_m2": 13.5, "lowest_plasma_frequency_eV": 4.5, "highest_plasma_frequency_eV": 6.0, "resistivity_times_mean_free_path_along_best_axis_1e-16_ohm_m2": 10.2, "resistivity_times_mean_free_path_along_worst_axis_1e-16_ohm_m2": 16.1}, "structure": {"cell": {"a": 4.071, "c": 5.632}, "sites": [["Ag", "1a", 0, 0, 0], ["Sn", "1d", 0.5, 0.5, 0.5], ["Se", "1b", 0, 0, 0.5], ["Se", "1c", 0.5, 0.5, 0]], "relaxed_in": "r²SCAN", "starting_structure": "a calculated one from the Open Quantum Materials Database"}, "ground_state": {"method": "r²SCAN", "program": "dft", "energy_above_hull_meV_per_atom": 68, "magnetic_order": "none"}, "notes_on_the_results": {"notes": ["The plasma frequency is 4.50 eV in the ab plane and 6.00 along c, with a root mean square of 5.05. On their own k-mesh, these sums have 0.49 states per eV and atom at the Fermi level.", "The resistivity times λ is 16.1 × 10⁻¹⁶ Ω m² in the ab plane and 10.2 along c, with a harmonic mean of 13.5.", "The remaining notes are on the crystal's structure and ground state.", "The crystal lies 68 meV per atom above another structure of this formula, one from the Materials Project in space group R-3m."]}, "run_times": {"this_property": ["r²SCAN single point with band energies, 3 runs (4 atoms, 490 k-points): from 18 s (bands at 90 k-points) to 27 s (bands at 320 k-points) on 4 vCPUs (Intel Xeon), summing to 67 s.", "BoltzTraP2, band interpolation and Boltzmann transport, 2 runs (4 atoms, 3 bands): 8 s (90 irreducible k-points) and 8 s (205 irreducible k-points) on 4 vCPUs (AMD EPYC).", "Together these used 5.5 vCPU-minutes."]}}